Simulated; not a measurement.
{"formula": "Pd5AlSb", "space_group": "P4/mmm", "property": "electric field gradients and quadrupole couplings", "method": {"name": "r²SCAN", "program": "our DFT code", "known_error": "In our tests on 74 crystals, 83 quadrupole couplings of various elements lay typically 10% from the measured ones, and within 25% four times in five, though small ones can be far off."}, "notes": ["The gradients are for atoms at rest. Vzz is the tensor's principal value of largest size. A coupling is the size of eQVzz/h, for the isotope's tabulated quadrupole moment Q (Stone, IAEA, INDC(NDS)-0833, 2021). A site's number counts its element's sites in the structure's order.", "Spin–orbit coupling is left out, which can move the gradients at and beside Sb. In our tests it moved some heavy elements' by next to nothing, and Bi's in Bi₂Se₃ by over half."], "caution": "Some of these results are doubtful; see the notes after them.", "values": {"sites": {"Pd1": {"Vzz_1e21_V_per_m2": -8.9, "asymmetry": 0.0, "isotope": "105Pd", "quadrupole_coupling_size_MHz": 142, "highest_NQR_line_MHz": 42.6}, "Pd2": {"Vzz_1e21_V_per_m2": -4.73, "asymmetry": 0.15, "isotope": "105Pd", "quadrupole_coupling_size_MHz": 75.5, "highest_NQR_line_MHz": 22.5}, "Al": {"Vzz_1e21_V_per_m2": -0.4, "asymmetry": 0.0, "isotope": "27Al", "quadrupole_coupling_size_MHz": 1.42, "highest_NQR_line_MHz": 0.426}, "Sb": {"Vzz_1e21_V_per_m2": -1.93, "asymmetry": 0.0, "Vzz_axis": "along c", "isotope": "121Sb", "quadrupole_coupling_size_MHz": 25.3, "highest_NQR_line_MHz": 7.59}}}, "structure": {"cell": {"a": 4.037, "c": 6.927}, "sites": [["Pd", "1a", 0, 0, 0], ["Pd", "4i", 0, 0.5, 0.2869], ["Al", "1b", 0, 0, 0.5], ["Sb", "1c", 0.5, 0.5, 0]], "relaxed_in": "r²SCAN", "starting_structure": "a calculated one from the Alexandria database"}, "ground_state": {"method": "r²SCAN", "program": "our DFT code", "energy_above_hull_meV_per_atom": 78, "magnetic_order": "none"}, "notes_on_the_results": {"notes": ["At Sb, a coarser mesh of k-points changes the gradient by 8%.", "By Löwdin's projections, Sb's p orbital along the axis of Vzz holds 1.07 electrons, and the two across it 1.04 each on average. These counts move charge from anions to cations, so they compare only between sites with like neighbours, and to about 0.03 electron. In our tests an imbalance of under 0.2 electron followed the gradient poorly.", "The gradient at Pd1 and Pd2 is what is left of large parts that cancel. In our repeats of gradients over 0.3 × 10²¹ V/m² that passed our other checks, our DFT code's and VASP's sizes differed by over a quarter at 3 of 36 sites of Pd and 12 of 55 of Pt.", "At Pd1, Pd2 and Al, a coarser mesh of k-points may change the gradient by up to a quarter, or by 0.04 × 10²¹ V/m² where it is small.", "The remaining notes are on the crystal's structure and ground state.", "Another structure of this formula, one from OQMD in space group P4/mmm too but with its atoms arranged differently, lies 58 meV per atom below the crystal."]}, "run_times": {"this_property": ["Our DFT code, r²SCAN single point with electric field gradients (7 atoms, 3,468 k-points): 18 s on 16 vCPUs (Intel Xeon).", "Our DFT code, r²SCAN single point with electric field gradients (7 atoms, 1,690 k-points): 14 s on 4 vCPUs (AMD EPYC).", "Our DFT code, r²SCAN single point (7 atoms, 720 k-points): 11 s on 4 vCPUs (AMD EPYC).", "Together these used 6.5 vCPU-minutes."]}}